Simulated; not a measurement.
{"formula": "V13Al3", "space_group": "Amm2", "property": "magnetic ground state among collinear orders", "method": {"name": "r²SCAN", "program": "dft", "known_error": "On metals of V to Ni other than oxides and halides in our tests, it told rightly whether a magnet has a net moment or is an antiferromagnet in 82 of 96, made strong magnets' net moments 14% too large on average, and gave moments to 13 of 22 that have no magnetic order. Its competing phases and elements may have used any of our builds. Put on one zero, their energies agreed within 0.13 meV per atom in nine of ten, but about one magnetic run in fifty ended in another state."}, "notes": ["The moments are spins alone, and a site's is that within a sphere whose radius is about 0.4 of its atom's shortest bond.", "A label such as V1 counts that element's sites, in the structure's order.", "Moments that are too large can reverse the polarisation's sign, as they do in iron.", "In our tests r²SCAN made most magnetic metals' net moments too large, a few by over half. A weak moment can be several times too large, and even a large one may not be real."], "caution": "Some of these results are doubtful; see the notes after them.", "values": {"magnetic_order": "ferrimagnetic", "kind_of_order_is_decided_in_this_method": true, "net_moment_μB_per_formula_unit": 1.09, "magnetisation_T": 0.058, "site_moments_μB": {"V1": 1.25, "V2": 0.96, "V3": -0.81, "V4": -0.12, "V5": -0.96, "V6": 0.83, "Al1": -0.03}, "spin_polarisation_at_fermi_level_percent": -9, "list_of_orders": [{"order": "the ground state's order (spins opposed in all of the V3–V6 pairs at 2.89 Å and all of the V2–V5 pairs at 3.09 Å)", "energy_meV_per_magnetic_atom": 0}, {"order": "spins opposed in all of the V3–V6 pairs at 2.89 Å and none of the V2–V5 pairs at 3.09 Å (0.4 to 1.0 μB on V)", "energy_meV_per_magnetic_atom": 7.3}, {"order": "no moments", "energy_meV_per_magnetic_atom": 17.5}]}, "structure": {"cell": {"a": 6.088, "b": 8.543, "c": 8.501}, "sites": [["V", "2a", 0, 0, -0.0014], ["V", "2a", 0, 0, 0.4826], ["V", "2b", 0.5, 0, 0], ["V", "4c", 0.2471, 0, 0.2376], ["V", "4d", 0, 0.2417, 0.2363], ["V", "4e", 0.5, 0.2398, 0.2393], ["V", "8f", 0.2471, 0.248, 0.9917], ["Al", "2b", 0.5, 0, 0.4853], ["Al", "4c", 0.249, 0, 0.7441]], "relaxed_in": "r²SCAN", "starting_structure": "a calculated one from the Alexandria database"}, "ground_state": {"method": "r²SCAN", "program": "dft", "energy_above_hull_meV_per_atom": 87}, "notes_on_the_results": {"notes": ["By their coarse meshes of k-points, the list's energies can be several meV off.", "The polarisation is averaged over about 0.1 eV, and is negative since it favours the minority spin.", "Another structure of this formula, one built by analogy with a form of V₁₃Ga₃, in space group Amm2 too but with its atoms arranged differently, lies 60 meV per atom below the crystal.", "Spins are opposed in all of the V3–V6 pairs at 2.89 Å and in all of the V1–V5 pairs at 2.89 Å.", "This is the lowest state found from 16 collinear starts. The list's distances and energies, per magnetic atom, are from rougher runs with fewer k-points, on the structure relaxed from parallel spins. Some spins of a parallel start turned over by themselves, so there is no relaxed parallel state to compare with. The atoms that count as magnetic here are 54% of the V."]}}